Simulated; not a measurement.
{"series": "GaN with 12 Zn on cation sites and 12 X on cation sites, in a cell of 48 formula units, stress-free", "what_changes": "the element X", "about": "These values are gathered from the members' own records, and the series may have further members that aren't given here. A pair of members is compared in the methods that have both. The methods disagree on it if two put it in opposite orders, each by more than any stated margin, and it's otherwise too close to tell if one is within that margin. Signs are counted likewise. A percentage is null where the mean size is within the margin. Agreement between methods doesn't show that they're right.", "quantities": [{"quantity": "the rock salt phase's energy over the wurtzite phase's, in meV per formula unit", "methods_and_checks": ["DFT, from structures that the learned potential PET-MAD proposed. Each semilocal functional has its own relaxations, and any other method is a single point on those of r²SCAN+rVV10. Rock salt's cations are always quasi-random. The nearest checks against measurements follow, for r²SCAN+rVV10. The dopant's share past which rock salt is lower than wurtzite, against where it first appears in films: 33% off on 4 values (mark 25%). This missed our marks. It's 49% against 35 to 40% in AlScN, 37% against 58% in ZnMgO, and 19% against 30% in AlCrN."], "members": [{"member": "Ti", "r²SCAN+rVV10": 445.7, "r²SCAN": 501.1, "PBEsol": 429.5, "LDA": 426.5, "HSE06": 505.6}, {"member": "Zr", "r²SCAN+rVV10": 370.3, "r²SCAN": 422.9, "PBEsol": 350.6, "LDA": 352.9, "HSE06": 414.9}, {"member": "Hf", "r²SCAN+rVV10": 354.2, "r²SCAN": 409.9, "PBEsol": 343.0, "LDA": 347.4, "HSE06": 401.0}, {"member": "Si", "r²SCAN+rVV10": 802.3, "r²SCAN": 848.1, "PBEsol": 735.1, "LDA": 752.8, "HSE06": 831.5}, {"member": "Ge", "r²SCAN+rVV10": 765.4, "r²SCAN": 818.6, "PBEsol": 728.0, "LDA": 745.1, "HSE06": 825.6}, {"member": "Sn", "r²SCAN+rVV10": 583.3, "r²SCAN": 627.4, "PBEsol": 575.3, "LDA": 590.1, "HSE06": 650.6}], "agreement": {"margin": 2.0, "all methods": {"on_each_member's_sign": {"agree": 6, "disagree": 0}, "on_each_pair's_order": {"agree": 15, "disagree": 0}}, "r²SCAN against r²SCAN+rVV10": {"on_each_member's_sign": {"agree": 6, "disagree": 0}, "on_each_pair's_order": {"agree": 15, "disagree": 0}, "mean_difference": 51.1, "mean_absolute_difference_as_percent_of_the_mean_size": 9.2, "mean_absolute_difference_in_changes_between_members_as_percent_of_their_mean_size": 2.5}, "PBEsol against r²SCAN+rVV10": {"on_each_member's_sign": {"agree": 6, "disagree": 0}, "on_each_pair's_order": {"agree": 15, "disagree": 0}, "mean_difference": -26.6, "mean_absolute_difference_as_percent_of_the_mean_size": 4.8, "mean_absolute_difference_in_changes_between_members_as_percent_of_their_mean_size": 10.6}, "LDA against r²SCAN+rVV10": {"on_each_member's_sign": {"agree": 6, "disagree": 0}, "on_each_pair's_order": {"agree": 15, "disagree": 0}, "mean_difference": -17.7, "mean_absolute_difference_as_percent_of_the_mean_size": 3.6, "mean_absolute_difference_in_changes_between_members_as_percent_of_their_mean_size": 9.1}, "HSE06 against r²SCAN+rVV10": {"on_each_member's_sign": {"agree": 6, "disagree": 0}, "on_each_pair's_order": {"agree": 15, "disagree": 0}, "mean_difference": 51.3, "mean_absolute_difference_as_percent_of_the_mean_size": 9.3, "mean_absolute_difference_in_changes_between_members_as_percent_of_their_mean_size": 7.0}}}, {"quantity": "the wurtzite phase's gap, in eV", "methods_and_checks": ["DFT, from structures that the learned potential PET-MAD proposed. Each semilocal functional has its own relaxations, and any other method is a single point on those of r²SCAN+rVV10. The gap counts a defect's level. The nearest checks against measurements follow. The HSE06 gap, against AlScN, AlBN, AlYN and ZnMgO films: 12% off on 13 values (mark 10%); the changes are 39% off; 7 of 8 go the right way. This missed our marks."], "members": [{"member": "Ti", "r²SCAN+rVV10": 1.42, "r²SCAN": 1.44, "PBEsol": 1.2, "LDA": 1.15, "HSE06": 2.31}, {"member": "Zr", "r²SCAN+rVV10": 1.8, "r²SCAN": 1.81, "PBEsol": 1.42, "LDA": 1.55, "HSE06": 2.61}, {"member": "Hf", "r²SCAN+rVV10": 1.69, "r²SCAN": 1.7, "PBEsol": 1.3, "LDA": 1.46, "HSE06": 2.51}, {"member": "Si", "r²SCAN+rVV10": 1.75, "r²SCAN": 1.75, "PBEsol": 1.31, "LDA": 1.52, "HSE06": 2.73}, {"member": "Ge", "r²SCAN+rVV10": 1.02, "r²SCAN": 1.02, "PBEsol": 0.62, "LDA": 0.8, "HSE06": 1.97}, {"member": "Sn", "r²SCAN+rVV10": 0.35, "r²SCAN": 0.36, "PBEsol": 0.04, "LDA": 0.13, "HSE06": 1.19}], "agreement": {"margin": 0.03, "all methods": {"on_each_member's_sign": {"agree": 6, "disagree": 0}, "on_each_pair's_order": {"agree": 13, "disagree": 1, "too_close_to_tell": 1}}, "r²SCAN against r²SCAN+rVV10": {"on_each_member's_sign": {"agree": 6, "disagree": 0}, "on_each_pair's_order": {"agree": 15, "disagree": 0}, "mean_difference": 0.00833, "mean_absolute_difference_as_percent_of_the_mean_size": 0.6, "mean_absolute_difference_in_changes_between_members_as_percent_of_their_mean_size": 1.3}, "PBEsol against r²SCAN+rVV10": {"on_each_member's_sign": {"agree": 6, "disagree": 0}, "on_each_pair's_order": {"agree": 14, "disagree": 0, "too_close_to_tell": 1}, "mean_difference": -0.357, "mean_absolute_difference_as_percent_of_the_mean_size": 26.7, "mean_absolute_difference_in_changes_between_members_as_percent_of_their_mean_size": 14.2}, "LDA against r²SCAN+rVV10": {"on_each_member's_sign": {"agree": 6, "disagree": 0}, "on_each_pair's_order": {"agree": 14, "disagree": 0, "too_close_to_tell": 1}, "mean_difference": -0.237, "mean_absolute_difference_as_percent_of_the_mean_size": 17.7, "mean_absolute_difference_in_changes_between_members_as_percent_of_their_mean_size": 3.5}, "HSE06 against r²SCAN+rVV10": {"on_each_member's_sign": {"agree": 6, "disagree": 0}, "on_each_pair's_order": {"agree": 14, "disagree": 1}, "mean_difference": 0.882, "mean_absolute_difference_as_percent_of_the_mean_size": 65.9, "mean_absolute_difference_in_changes_between_members_as_percent_of_their_mean_size": 13.3}}}, {"quantity": "the barrier to uniform reversal by the layered hexagonal structure, in meV per formula unit", "methods_and_checks": ["DFT, from structures that the learned potential PET-MAD proposed. Each semilocal functional has its own relaxations, and any other method is a single point on those of r²SCAN+rVV10. A barrier is its top over the starting state, so it leaves out the larger climb from any lower structure on the way. Barriers have no measured values. The nearest checks against measurements follow, for r²SCAN+rVV10. The steepest slope of a uniform reversal's energy against its polarisation, in stress-free cells, against alloy films' coercive fields: 4.0 times as large on 9 values (mark 50%). This missed our marks. In clamped AlScN it's 6 times. Films switch by nuclei and moving walls. That slope's relative changes, against those of coercive fields: the changes are 39% off; 12 of 14 go the right way. This met our marks."], "members": [{"member": "Ti", "r²SCAN+rVV10": 227.5, "r²SCAN": 238.5, "PBEsol": 211.7, "LDA": 213.5, "HSE06": 236.7}, {"member": "Zr", "r²SCAN+rVV10": 192.1, "r²SCAN": 200.0, "PBEsol": 175.3, "LDA": 181.5, "HSE06": 191.2}, {"member": "Hf", "r²SCAN+rVV10": 191.8, "r²SCAN": 201.1, "PBEsol": 178.4, "LDA": 184.2, "HSE06": 193.2}, {"member": "Si", "r²SCAN+rVV10": 495.5, "r²SCAN": 500.9, "PBEsol": 458.0, "LDA": 473.2, "HSE06": 496.1}, {"member": "Ge", "r²SCAN+rVV10": 457.6, "r²SCAN": 463.7, "PBEsol": 428.8, "LDA": 445.5, "HSE06": 461.4}, {"member": "Sn", "r²SCAN+rVV10": 348.5, "r²SCAN": 354.3, "PBEsol": 334.7, "LDA": 349.0, "HSE06": 354.4}], "agreement": {"margin": 2.0, "all methods": {"on_each_member's_sign": {"agree": 6, "disagree": 0}, "on_each_pair's_order": {"agree": 14, "disagree": 0, "too_close_to_tell": 1}}, "r²SCAN against r²SCAN+rVV10": {"on_each_member's_sign": {"agree": 6, "disagree": 0}, "on_each_pair's_order": {"agree": 14, "disagree": 0, "too_close_to_tell": 1}, "mean_difference": 7.58, "mean_absolute_difference_as_percent_of_the_mean_size": 2.4, "mean_absolute_difference_in_changes_between_members_as_percent_of_their_mean_size": 1.7}, "PBEsol against r²SCAN+rVV10": {"on_each_member's_sign": {"agree": 6, "disagree": 0}, "on_each_pair's_order": {"agree": 14, "disagree": 0, "too_close_to_tell": 1}, "mean_difference": -21.0, "mean_absolute_difference_as_percent_of_the_mean_size": 6.6, "mean_absolute_difference_in_changes_between_members_as_percent_of_their_mean_size": 6.8}, "LDA against r²SCAN+rVV10": {"on_each_member's_sign": {"agree": 6, "disagree": 0}, "on_each_pair's_order": {"agree": 14, "disagree": 0, "too_close_to_tell": 1}, "mean_difference": -11.0, "mean_absolute_difference_as_percent_of_the_mean_size": 3.5, "mean_absolute_difference_in_changes_between_members_as_percent_of_their_mean_size": 5.5}, "HSE06 against r²SCAN+rVV10": {"on_each_member's_sign": {"agree": 6, "disagree": 0}, "on_each_pair's_order": {"agree": 14, "disagree": 0, "too_close_to_tell": 1}, "mean_difference": 3.33, "mean_absolute_difference_as_percent_of_the_mean_size": 1.1, "mean_absolute_difference_in_changes_between_members_as_percent_of_their_mean_size": 2.8}}}, {"quantity": "the barrier on the lowest free path found, in meV per formula unit", "methods_and_checks": ["DFT, from structures that the learned potential PET-MAD proposed. Each semilocal functional has its own relaxations, and any other method is a single point on those of r²SCAN+rVV10. A barrier is its top over the starting state, so it leaves out the larger climb from any lower structure on the way. On a free path the rows of atoms needn't reverse in step, so its barrier depends on the cell's size. The main method is r²SCAN+rVV10. The other methods have only the saddle that is highest in the main one. Barriers have no measured values. The nearest checks against measurements follow, for r²SCAN+rVV10. The steepest slope of a uniform reversal's energy against its polarisation, in stress-free cells, against alloy films' coercive fields: 4.0 times as large on 9 values (mark 50%). This missed our marks. In clamped AlScN it's 6 times. Films switch by nuclei and moving walls. That slope's relative changes, against those of coercive fields: the changes are 39% off; 12 of 14 go the right way. This met our marks."], "members": [{"member": "Ti", "r²SCAN+rVV10": 91.3, "r²SCAN": 86.1, "PBEsol": 84.7, "LDA": 90.5, "HSE06": 82.8}, {"member": "Zr", "r²SCAN+rVV10": 71.4, "r²SCAN": 66.5, "PBEsol": 65.4, "LDA": 70.4, "HSE06": 62.7}, {"member": "Hf", "r²SCAN+rVV10": 77.1, "r²SCAN": 72.4, "PBEsol": 71.3, "LDA": 76.0, "HSE06": 68.6}, {"member": "Si", "r²SCAN+rVV10": 111.8, "r²SCAN": 106.4, "PBEsol": 104.4, "LDA": 110.8, "HSE06": 103.9}, {"member": "Ge", "r²SCAN+rVV10": 116.0, "r²SCAN": 111.2, "PBEsol": 108.5, "LDA": 115.2, "HSE06": 108.5}, {"member": "Sn", "r²SCAN+rVV10": 105.2, "r²SCAN": 98.7, "PBEsol": 98.6, "LDA": 105.9, "HSE06": 94.7}], "agreement": {"margin": 2.0, "all methods": {"on_each_member's_sign": {"agree": 6, "disagree": 0}, "on_each_pair's_order": {"agree": 15, "disagree": 0}}, "r²SCAN against r²SCAN+rVV10": {"on_each_member's_sign": {"agree": 6, "disagree": 0}, "on_each_pair's_order": {"agree": 15, "disagree": 0}, "mean_difference": -5.25, "mean_absolute_difference_as_percent_of_the_mean_size": 5.5, "mean_absolute_difference_in_changes_between_members_as_percent_of_their_mean_size": 3.3}, "PBEsol against r²SCAN+rVV10": {"on_each_member's_sign": {"agree": 6, "disagree": 0}, "on_each_pair's_order": {"agree": 15, "disagree": 0}, "mean_difference": -6.65, "mean_absolute_difference_as_percent_of_the_mean_size": 7.0, "mean_absolute_difference_in_changes_between_members_as_percent_of_their_mean_size": 3.7}, "LDA against r²SCAN+rVV10": {"on_each_member's_sign": {"agree": 6, "disagree": 0}, "on_each_pair's_order": {"agree": 15, "disagree": 0}, "mean_difference": -0.667, "mean_absolute_difference_as_percent_of_the_mean_size": 0.9, "mean_absolute_difference_in_changes_between_members_as_percent_of_their_mean_size": 2.9}, "HSE06 against r²SCAN+rVV10": {"on_each_member's_sign": {"agree": 6, "disagree": 0}, "on_each_pair's_order": {"agree": 15, "disagree": 0}, "mean_difference": -8.6, "mean_absolute_difference_as_percent_of_the_mean_size": 9.0, "mean_absolute_difference_in_changes_between_members_as_percent_of_their_mean_size": 5.1}}}, {"quantity": "the polarisation that reverses by the layered hexagonal structure, in μC/cm²", "methods_and_checks": ["DFT, from structures that the learned potential PET-MAD proposed. Each semilocal functional has its own relaxations, and any other method is a single point on those of r²SCAN+rVV10. The nearest checks against measurements follow, for r²SCAN+rVV10. The polarisation, against the remanent one of AlScN, AlBN, AlYN, AlGdN, GaScN and ZnMgO films: 7% off on 15 values (mark 10%); the changes are 37% off; 6 of 6 go the right way. This met our marks."], "members": [{"member": "Ti", "r²SCAN+rVV10": 127.4, "r²SCAN": 126.9, "PBEsol": 127.5, "LDA": 130.0}, {"member": "Zr", "r²SCAN+rVV10": 111.9, "r²SCAN": 112.2, "PBEsol": 111.7, "LDA": 112.3}, {"member": "Hf", "r²SCAN+rVV10": 115.6, "r²SCAN": 116.0, "PBEsol": 115.8, "LDA": 117.6}, {"member": "Si", "r²SCAN+rVV10": 138.7, "r²SCAN": 138.0, "PBEsol": 138.4, "LDA": 141.3}, {"member": "Ge", "r²SCAN+rVV10": 134.5, "r²SCAN": 133.8, "PBEsol": 134.1, "LDA": 137.0}, {"member": "Sn", "r²SCAN+rVV10": 125.8, "r²SCAN": 125.1}], "agreement": {"margin": 0.3, "all methods": {"on_each_member's_sign": {"agree": 6, "disagree": 0}, "on_each_pair's_order": {"agree": 15, "disagree": 0}}, "r²SCAN against r²SCAN+rVV10": {"on_each_member's_sign": {"agree": 6, "disagree": 0}, "on_each_pair's_order": {"agree": 15, "disagree": 0}, "mean_difference": -0.317, "mean_absolute_difference_as_percent_of_the_mean_size": 0.4, "mean_absolute_difference_in_changes_between_members_as_percent_of_their_mean_size": 4.5}, "PBEsol against r²SCAN+rVV10": {"on_each_member's_sign": {"agree": 5, "disagree": 0}, "on_each_pair's_order": {"agree": 10, "disagree": 0}, "mean_difference": -0.12, "mean_absolute_difference_as_percent_of_the_mean_size": 0.2, "mean_absolute_difference_in_changes_between_members_as_percent_of_their_mean_size": 2.2}, "LDA against r²SCAN+rVV10": {"on_each_member's_sign": {"agree": 5, "disagree": 0}, "on_each_pair's_order": {"agree": 10, "disagree": 0}, "mean_difference": 2.02, "mean_absolute_difference_as_percent_of_the_mean_size": 1.6, "mean_absolute_difference_in_changes_between_members_as_percent_of_their_mean_size": 6.9}}}]}